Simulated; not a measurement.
{"formula": "Pd5AuBi", "space_group": "P4/mmm", "property": "electric field gradients and quadrupole couplings", "method": {"name": "r²SCAN", "program": "our DFT code", "known_error": "These runs use's own PAW data, which differ from the ground state's."}, "notes": ["Spin–orbit coupling is left out, which can move the gradients at and beside Au and Bi. In our tests it moved some heavy elements' by next to nothing, and Bi's in Bi₂Se₃ by over half."], "caution": "Some of these results are doubtful; see the notes after them.", "structure": {"cell": {"a": 3.979, "c": 7.803}, "sites": [["Pd", "1a", 0, 0, 0], ["Pd", "4i", 0, 0.5, 0.2565], ["Au", "1c", 0.5, 0.5, 0], ["Bi", "1b", 0, 0, 0.5]], "relaxed_in": "r²SCAN", "starting_structure": "a calculated one from the Alexandria database"}, "values": {"sites": {"Pd1": {"Vzz_1e21_V_per_m2": -1.18, "asymmetry": 0.0, "isotope": "105Pd", "quadrupole_coupling_size_MHz": 18.8, "highest_NQR_line_MHz": 5.65}, "Pd2": {"Vzz_1e21_V_per_m2": 4.18, "asymmetry": 0.95, "isotope": "105Pd", "quadrupole_coupling_size_MHz": 66.7, "highest_NQR_line_MHz": 17.8}, "Au": {"Vzz_1e21_V_per_m2": 0.39, "asymmetry": 0.0, "isotope": "197Au", "quadrupole_coupling_size_MHz": 5.2, "highest_NQR_line_MHz": 2.6}, "Bi": {"Vzz_1e21_V_per_m2": -26.9, "asymmetry": 0.0, "Vzz_axis": "along c", "isotope": "209Bi", "quadrupole_coupling_size_MHz": 274, "highest_NQR_line_MHz": 45.7}}}, "ground_state": {"method": "r²SCAN", "program": "our DFT code", "energy_above_hull_meV_per_atom": 57, "magnetic_order": "none"}, "notes_on_the_results": {"notes": ["The gradients are for atoms at rest. Vzz is the tensor's principal value of largest size. A coupling is the size of eQVzz/h, for the isotope's tabulated quadrupole moment Q (Stone, IAEA, INDC(NDS)-0833, 2021, and for Bi arXiv:2503.19488). A site's number counts its element's sites in the structure's order.", "By Löwdin's projections in our DFT code, Bi's p orbital along the axis of Vzz holds 1.08 electrons, and the two across it 0.98 each on average. These counts move charge from anions to cations, so they compare only between sites with like neighbours, and to about 0.03 electron. In our tests an imbalance of under 0.2 electron followed the gradient poorly.", "The gradient at Pd1 and Pd2 is what is left of large parts that cancel. In our repeats of gradients over 0.3 × 10²¹ V/m² that passed our other checks, our DFT code's and VASP's sizes differed by over a quarter at 3 of 36 sites of Pd.", "The gradient at Au is less sure than the known error says. Those of linear gold(I) were 11 to 38% too small, and those of square-planar gold(III) up to 1.9 mm/s off, most of all where the measured one is near zero.", "At Pd1, Pd2 and Au, a coarser mesh of k-points may change the gradient by up to a quarter, or by 0.04 × 10²¹ V/m² where it is small.", "Where the asymmetry is near 1, Vzz's sign and axis say little."]}, "run_times": {"this_property": ["Our DFT code, r²SCAN single point with electric field gradients (7 atoms, 3,150 k-points): 62 s on 4 vCPUs (Intel Xeon).", "Our DFT code, r²SCAN single point with electric field gradients on a coarser k-mesh as a check (7 atoms, 1,536 k-points): 43 s on 4 vCPUs (Intel Xeon).", "Our DFT code, r²SCAN single point (7 atoms, 810 k-points): 18 s on 4 vCPUs (AMD EPYC).", "Together these used 8.2 vCPU-minutes."]}}